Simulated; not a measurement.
{"formula": "NaAg2BiO4", "space_group": "P4/nmm", "property": "plasma frequency and Fermi velocity", "method": {"name": "r²SCAN", "program": "The DFT code and BoltzTraP2 26.3.1", "known_error": "In our tests on 28 metals, its plasma frequencies missed the measured ones by 13% in the median and were mostly too high, most of all in the magnets Fe and FeSn, at 1.7 and 2.6 times the measured."}, "notes": ["BoltzTraP2 interpolated the bands from 96 irreducible k-points. The sums over the Fermi surface are at 300 K, without spin–orbit coupling. The plasma frequency is Drude's, unscreened. All electrons are taken to have one mean free path λ, which isn't calculated. Correlations that make electrons heavier are left out.", "The remaining notes are on the crystal's structure and ground state.", "r²SCAN puts Cu's and Ag's filled d levels too high, so such a compound's gap is typically 0.8 to 1.5 eV too narrow, and can close."], "values": {"plasma_frequency_eV": 1.72, "rms_fermi_velocity_1e5_m_per_s": 2.72, "resistivity_times_mean_free_path_1e-16_ohm_m2": 49.9, "lowest_plasma_frequency_eV": 1.04, "highest_plasma_frequency_eV": 1.97, "resistivity_times_mean_free_path_along_best_axis_1e-16_ohm_m2": 40.0, "resistivity_times_mean_free_path_along_worst_axis_1e-16_ohm_m2": 98.9}, "structure": {"origin_choice": 2, "cell": {"a": 7.879, "c": 3.965}, "sites": [["Na", "2a", 0.75, 0.25, 0], ["Ag", "4e", 0, 0, 0.5], ["Bi", "2c", 0.25, 0.25, 0.0359], ["O", "8i", 0.25, 0.0047, 0.3015]], "relaxed_in": "r²SCAN", "starting_structure": "a calculated one, made by putting other elements into a structure from the Materials Project or the Crystallography Open Database and relaxing it with the learned potential PET-OMat"}, "ground_state": {"method": "r²SCAN", "program": "dft", "energy_above_hull_meV_per_atom": 46, "magnetic_order": "none"}, "notes_on_the_results": {"notes": ["The plasma frequency is 1.97 eV in the ab plane and 1.04 along c, with a root mean square of 1.72. On their own k-mesh, these sums have 0.23 states per eV and atom at the Fermi level.", "The resistivity times λ is 40.0 × 10⁻¹⁶ Ω m² in the ab plane and 98.9 along c, with a harmonic mean of 49.9."]}, "run_times": {"this_property": ["r²SCAN single point with band energies, 3 runs (16 atoms, 180 k-points): from 10 s (bands at 42 k-points) to 24 s (bands at 320 k-points) on 16 vCPUs (Intel Xeon), summing to 52 s.", "BoltzTraP2, band interpolation and Boltzmann transport, 2 runs (16 atoms, 3 bands): 3 s (42 irreducible k-points) and 3 s (96 irreducible k-points) on 4 vCPUs (AMD EPYC).", "Together these used 14 vCPU-minutes."]}}